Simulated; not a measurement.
{"formula": "CdSO4", "space_group": "Pmn2_1", "property": "large polarons", "method": {"name": "r²SCAN, by Fröhlich's model and Feynman's solution of it, from the band masses, the Born charges and the vibrations at Γ", "program": "dft", "known_error": "In our tests on six simple semiconductors and halides, the electrons' coupling lay within 20% of the value that follows from measurements in five (listed by Devreese, arXiv:cond-mat/0004497) and was half of it in CuCl (whose measured phonon we took from memory), and holes, edges of d or f bands and compounds of Pb, Bi or Po weren't tested."}, "notes": ["Masses are in electron masses, at the polar phonons' energy from each band edge, and α is the Fröhlich coupling. The model leaves out short-range forces, which can trap a carrier whatever its α.", "Here k is in the reciprocal vectors of the cell that is given.", "The remaining notes are on the crystal's structure and ground state.", "The gap in r²SCAN is typically 20 to 30% too narrow, by our tests."], "caution": "Some of these results are doubtful; see the notes after them.", "structure": {"cell": {"a": 6.578, "b": 4.712, "c": 4.741}, "sites": [["Cd", "2a", 0, 0.1389, 0], ["S", "2a", 0, 0.666, 0.478], ["O", "2a", 0, 0.3593, 0.4181], ["O", "2a", 0, 0.7005, 0.7879], ["O", "4b", 0.1796, 0.8066, 0.3478]], "relaxed_in": "r²SCAN", "starting_structure": "a measured one from the Crystallography Open Database"}, "values": {"electron_frohlich_coupling": 2.76, "electron_polaron_binding_meV": 127, "electron_polaron_mass_m_e": 0.77, "hole_frohlich_coupling": 9.68, "hole_polaron_binding_meV": null, "hole_polaron_mass_m_e": null, "mean_longitudinal_polar_phonon_meV": 44}, "ground_state": {"method": "r²SCAN", "program": "dft", "energy_above_hull_meV_per_atom": 0, "magnetic_order": "none"}, "notes_on_the_results": {"notes": ["ε∞ is 2.96 and ε₀ is 8.41, and 1/ε∞ − 1/ε₀, as a mean over directions, is 0.218. The longitudinal polar modes that screen most lie between 21 and 149 meV. One mean stands for them only roughly.", "Electrons, at Γ: the conductivity mass is 0.44, and α uses ⟨√m⟩² = 0.44. Summed over the polar modes, α is 2.76, and with a mean phonon of 44 meV the length √(ħ/2mω) is 14.0 Å. The polaron is bound by 127 meV, and its mass is 0.77.", "Holes, at the zone-boundary point k = (0, 0.5, 0): the conductivity mass is 4.1, and α uses ⟨√m⟩² = 5.4. Summed over the polar modes, α is 9.68, and with a mean phonon of 44 meV the length √(ħ/2mω) is 4.0 Å. The polaron is bound by 566 meV, and its mass is 1500. With the band's anisotropy, the coupling is taken to add to the polaron's mass as α = 12.68 would in a round band. By direction and band, the masses run from about 2.6 to 59 or more, so one mass stands for them only roughly. The polaron's binding and mass count as no value, since so strongly coupled a carrier may well trap itself and hop, which a large polaron's model doesn't describe. Another valley at the zone-boundary point k = (0.5, 0.5, 0.5), 0.05 eV further from the gap, is left out."]}, "run_times": {"this_property": ["r²SCAN DFPT Γ-point phonons, permittivity and Born charges with their ground state (12 atoms, 72 k-points, further k-points of its own for the field's response): 1.8 min on 4 vCPUs (Intel Xeon Platinum 8375C).", "r²SCAN single point with band energies, 5 runs (12 atoms, 72 k-points): from 13 s (bands at 11 k-points) to 28 s (bands at 56 k-points) on 4 vCPUs (Intel Xeon), summing to 96 s.", "Together these used 13 vCPU-minutes."]}}